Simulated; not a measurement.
{"formula": "Nb2Ni3Ru3", "space_group": "Pmmm", "property": "magnetic moments under pressure", "method": {"name": "r²SCAN, from cells of slightly less and more volume with the shape and atoms relaxed, at 0 K", "program": "dft", "known_error": "In our tests of r²SCAN on three strongly magnetic metals, the net moment's fall with pressure was within 12% of the measured one in two of them, but three times too small in YFe₂, and in 29 crystals whose d ln m/d ln V was 1 or more, another meta-GGA found no magnetic order in half, and typically differed by a factor of two in the rest."}, "caution": "The crystal's structure or ground state is in some doubt; see the notes after the results.", "values": {"log_moment_slope_with_log_volume": 7.82, "hydrostatic_bulk_modulus_GPa": 255}, "structure": {"cell": {"a": 3.775, "b": 3.831, "c": 7.362}, "sites": [["Nb", "2q", 0, 0, 0.2472], ["Ni", "1e", 0, 0.5, 0], ["Ni", "2t", 0.5, 0.5, 0.2451], ["Ru", "1b", 0.5, 0, 0], ["Ru", "1d", 0.5, 0, 0.5], ["Ru", "1g", 0, 0.5, 0.5]], "relaxed_in": "r²SCAN", "starting_structure": "a calculated one from the Alexandria database"}, "ground_state": {"method": "r²SCAN", "program": "dft", "energy_above_hull_meV_per_atom": 3, "magnetic_order": "ferromagnetic", "kind_of_order_is_decided_in_this_method": false}, "notes_on_the_results": {"notes": ["With 2% less and more volume (steps of 0.02 in ln V), and the shape and atoms relaxed, in the same magnetic order, the pressure changes by +5.33 and −4.86 GPa, which is a bulk modulus of 255 GPa. Each 1% of volume changes a by 0.33%, b by 0.36% and c by 0.31%.", "The integral of the spin density's size, which is 0.10 μB per atom, changes by −15.79% when squeezed and by +15.50% when stretched, so d ln m/d ln V is 7.82. The net moment changes by −0.078 and +0.073 μB per formula unit.", "The remaining notes are on the crystal's structure and ground state.", "The magnetic order is undecided, since the lowest states are too close to rank with confidence. DFT often gives a metal weak moments that the real one lacks, so this one's may not be real."]}, "run_times": {"this_property": ["r²SCAN relaxation in a fixed cell, 6 runs (8 atoms, 810 k-points, spin-polarised): from 18 s (1 step) to 52 s (4 steps) on 16 vCPUs, summing to 3.0 min."]}}